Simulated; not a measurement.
{"formula": "GaP", "space_group": "F-43m", "property": "relaxed structure and ground state", "method": {"name": "vdW-DF3-opt2", "program": "VASP 6.6.1", "in_general": "The crystal is relaxed with density functional theory in VASP, a plane-wave PAW code, using vdW-DF3-opt2, a nonlocal van der Waals functional, with spin. DFT starts from a learned potential's guess (PET-MAD or PET-OMat) where that lies near the starting structure, and from the starting structure too where the guess goes far. A few collinear magnetic orders are tried wherever a moment survives, and the relaxation keeps the starting symmetry unless such an order lowers it. All this is at 0 K, for perfectly ordered crystals, without zero-point energy, spin–orbit coupling or a Hubbard U. VASP gives the energies, forces and stresses, and our own optimiser moves the atoms and the cell, with the stress corrected for the finite cutoff."}, "structure": {"cell": {"a": 5.476}, "sites": [["Ga", "4a", 0, 0, 0], ["P", "4c", 0.25, 0.25, 0.25]], "relaxed_in": "vdW-DF3-opt2", "starting_structure": "a measured one from the Crystallography Open Database", "before_relaxation": {"space_group": "F-43m", "cell": {"a": 5.45}, "sites": [["Ga", "4a", 0, 0, 0], ["P", "4c", 0.25, 0.25, 0.25]]}}, "values": {"volume_Å3_per_atom": 20.53, "density_g_per_cm3": 4.07, "formation_energy_eV_per_atom": -0.406, "band_gap_eV": 1.54, "least_direct_gap_eV": 1.59, "magnetic_order": "none"}, "measured": ["Measured at an unlisted temperature: a = 5.450 Å (Wyckoff, Crystal Structures, volume 1, 1963; COD 9008846). The relaxed volume is 1.4% larger."], "notes_on_the_results": {"notes": ["Relaxed GaP: space group F-43m, 2 atoms in the primitive cell, 20.53 Å³ per atom, 4.07 g/cm³", "Neighbours: Ga has 4 P at 2.37 Å [GaP₄ tetrahedron]. P has 4 Ga at 2.37 Å. The shortest Ga–Ga distance is 3.87 Å.", "Formation energy: −0.406 eV per atom, from α-Ga (space group Cmce) and black P (space group Cmce; measured enthalpies start from red P or else from white P, which lies higher).", "Magnetism: no moments survive from a start with parallel spins.", "Band gap (vdW-DF3-opt2): 1.54 eV, indirect, from Γ to L. The least direct gap is 1.59 eV, at Γ."]}, "run_times": {"this_calculation": ["VASP, vdW-DF3-opt2 single point, 2 runs (2 atoms): 11 s (8×8×8 k-mesh) and 21 s (5×5×5 k-mesh, spin-polarised, light settings) on 16 vCPUs (AMD EPYC).", "The learned potential PET-OMat, finite-difference Hessian to precondition DFT's relaxation (2 atoms): 9 s on 4 vCPUs (AMD EPYC).", "VASP, vdW-DF3-opt2 relaxation (2 atoms, 5×5×5 k-mesh, 3 steps): 19 s on 16 vCPUs (Intel Xeon).", "VASP, vdW-DF3-opt2 single point with band energies (2 atoms, 6×6×6 k-mesh, bands at 99 k-points): 18 s on 16 vCPUs (AMD EPYC).", "Together these used 19 vCPU-minutes."]}}